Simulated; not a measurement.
{"title": "Selective deposition: binding and first reactions of HfCp₂Me₂ [bis(cyclopentadienyl)dimethylhafnium] on amorphous Al₂O₃ with 7.2 OH per nm²", "notation": "A star marks what is bound to the surface. Cp is cyclopentadienyl and Me is methyl.", "series": [{"series": "Selective deposition: HfCp₂Me₂ [bis(cyclopentadienyl)dimethylhafnium] on each surface", "what_changes": "the surface"}, {"series": "Selective deposition: each precursor on amorphous Al₂O₃ with 7.2 OH per nm²", "what_changes": "the precursor"}], "method": {"slab": "The slab was cut from a glass that the learned potential PET-MAD-S 1.6 quenched from the melt, and that r²SCAN+rVV10 relaxed to zero stress. Its lower part is held, and carries three split water molecules. That potential placed the water, and annealed the slab, and r²SCAN+rVV10 then chose among several forms. For this record DFT relaxed all but the 52 held atoms of the slab's 111 (Al₃₆H₁₄O₆₁), in a periodic cell of 10.36 by 10.70 Å at 90° (1.11 nm²) that is 32.5 Å high.", "dft": "Plane-wave PAW DFT, with a cutoff of 540 eV (around which the plane waves fade out), the Γ point alone, Gaussian smearing of 0.01 eV and a dipole correction. Each gas is one molecule in a box, at the same cutoff. Structures were converged on r²SCAN+rVV10's own forces, to 0.03 eV/Å unless a doubt says otherwise, by our optimiser, in which a learned potential only chooses the next point. Each energy is then a single point with a search for lower electronic states, magnetic ones included. The values in HSE06-D3(BJ), optB88-vdW, rev-vdW-DF2 and ωB97M-V are such single points on r²SCAN+rVV10's structures, and not those methods' own minima or saddles.", "search_for_poses": "Poses of the whole molecule were proposed by the learned potential PET-MAD-S 1.6.0 and another learned potential, from 240 starts and by brief heating. DFT relaxed 7 of the lowest. The bound state is the lowest that stayed whole, of those and of the reactions' own starts, and a lower one may exist.", "search_for_reactions": "The sorts of reaction were chosen by rule, from the molecule's groups and the face's sites. Each was searched with the potential PET-MAD (PET-MAD-S 1.6, learned from r²SCAN without spin), with D3(BJ) added, from many docked starts at a few sites of each kind and from the lowest poses, by climbing from half-made bonds and by driving them. A second search with a learned potential proposed further paths. DFT followed the likeliest paths of the likeliest sorts, going by their tops and by how firmly their products are held. A product is its own path's, and a lower one may lie at another site. A saddle has a negative curvature in DFT, and was followed down on both sides. No barrier was searched for between the gas, the bound state and a path's own start, unless its outcome or doubts say so. A lower path, or another reaction altogether, may exist.", "warnings": "The optimiser's points go through the program's interface for dynamics, which can warn of a trajectory's energy whenever the search jumps to an unrelated structure. A real change of electronic state at a given structure shows against its single point, and is then listed as a doubt.", "states": "All of these are r²SCAN+rVV10's, unless a key names another method. An atom's number is its place in the cell, and a bonded neighbour is any atom within about 1.3 times the sum of the covalent radii, which at a saddle can be a mere contact. Energies count from the surface before the step, with any arriving gas far away. An imaginary wavenumber is from DFT's curvature along a direction that the optimiser's model gave, so its size is a lower limit. A slab's gap and edges are those of the whole thin slab at its k-points, surface states and underside included, so they aren't the material's own. Where a molecule has no bound empty level, its LUMO is a state of its box. The dipole is the whole cell's, and is positive where its positive end is on top. Lists of vibrations hold the other atoms still, and so can give a smaller imaginary one. Positions are those of the molecule and the atoms that hold it, with the vacuum along +z."}, "known_errors": ["This method's transition states missed our check against measurements: r²SCAN+rVV10 put 18 of 19, mostly of small molecules on silicon and metals, lower against the gas than experiments do, and was off by 0.38 eV on average (76% of their mean size, or 3.7 decades in a rate at 250 °C), and rev-vdW-DF2 by 0.30 eV (59%). A second check judged r²SCAN+rVV10's mean errors by pass marks that we fixed beforehand. Its measurements are mostly of small molecules, and its desorptions mostly of weakly bound ones, near 200 K. The 55 free-energy barriers to desorption from metals were 22% off, mostly too high, which passes, but is no better than guessing one value for all (rev-vdW-DF2 was 30% off, mostly too low, and misses). Without Au and Ag r²SCAN+rVV10's error is 32%, which would miss. The 31 on bare oxides and graphite were 18% off, which passes (rev-vdW-DF2 was 29% off, and misses). The 20 prefactors of desorption were 1.5 decades off, mostly too high, which only just passes, but is no better than guessing one value for all. The 16 free-energy barriers to a first reaction on metals were 26% off, mostly too low, which misses (rev-vdW-DF2 was 26% off, mostly too low, and misses). The 14 free-energy barriers to a layer's decomposition on metals were 51% off, mostly too high, which misses, and is no better than guessing one value for all (rev-vdW-DF2 was 50% off, and misses). The worst was four times too high, in a perfect layer that left its fragments no free site, and 3 more layers gave no value. The 10 chances that a precursor reacts at a collision were 4.2 decades off, too high in 8, which misses, and is no better than guessing one value for all (rev-vdW-DF2 was 4.0 decades off, too high in 8, and misses). About half of those references are our estimates from the dose that saturates a face, whereas the calculation is for its best site. The 12 chances that H₂ or CH₄ reacts at a collision with a metal were 1.6 decades off, too high in 12, which passes (rev-vdW-DF2 was 1.0 decades off, too high in 10, and passes). The 43 full layers' densities were 27% off, which misses. On metals the outcome was right for 42 of 43 molecules that react on heating, and 18 of 27 that leave whole, which misses. Another 5 of its slowest cases hadn't ended. No rate was checked for a precursor of Mo, Ru or Hf, on a native oxide, or for any precursor on a layer.", "In r²SCAN+rVV10, 39 bound states moved by 0.02 eV on average (1% of the binding), and by 0.2 eV at most. The tops of 34 fastest reactions moved by 0.11 eV (11% of the barrier): four were lower by 0.1 to 0.5 eV, and three were higher, the worst by 0.8 and 1.2 eV. Once a slower reaction's top fell by 0.5 eV, which made it the fastest. Both searches share their potentials and their rules for sites, so they can miss the same path.", "Outside the rates, energies are electronic ones, extrapolated to no smearing, with no zero-point, thermal or entropy terms and no spin–orbit coupling. They hold for this slab and coverage, and the slab's size wasn't varied for this case.", "The face is one ideal slab, without steps, defects or impurities other than any that its description names, and it carries one such molecule in each cell.", "These are calculated steps on ideal slabs, and no forecast of whether or where a film grows, even where the methods agree. A rule that we built on such steps called 22 of 50 published cases of selective deposition rightly (44%), where always saying “no selectivity” gets 25.", "The Al₂O₃ slab isn't in its lowest form. The values here count from the slab as it was prepared, unless they say otherwise."], "doubts": ["This is one patch of 1.1 nm² of one glass, whose sites differ from each other and from other patches'.", "Some of these results are doubtful; see the notes after them."], "binding": {"value": {"quantity": "adsorption energy, which is negative where it binds. With its sign turned it's the barrier to desorption, if none lies in the way of adsorption", "eV": {"r²SCAN+rVV10": -1.02, "HSE06-D3(BJ)": -1.11, "optB88-vdW": -1.11, "rev-vdW-DF2": -0.82, "ωB97M-V": -1.1}, "agreement": "The slab's 5 methods with dispersion agree on the sign, and span 0.29 eV, or 28% of r²SCAN+rVV10's value."}, "relaxed_poses_above_the_lowest_in_r²SCAN+rVV10_eV": "0.00, 0.03, 0.03, 0.03, 0.04, 0.04, 0.06. These are the relaxations' own energies, before any search for a lower magnetic state.", "held_by": "1 bond between its Hf and the face's O", "shortest_distances_Å": {"its Hf to the face's O": 2.3}, "its_most_stretched_bond": "Hf–C, by 6%", "states": {"the surface alone": {"bonded_neighbours_Å": {"O106": "H107 0.96, Al75 1.71", "H107": "O106 0.96"}, "bader_charges_e": {"O106": -1.44, "H107": 0.57}, "gap_eV": {"r²SCAN+rVV10": 4.59, "HSE06-D3(BJ)": 5.68}, "band_edges_from_the_vacuum_eV": {"r²SCAN+rVV10": {"highest_filled": -6.72, "lowest_empty": -2.14}, "HSE06-D3(BJ)": {"highest_filled": -7.6, "lowest_empty": -1.92}}, "dipole_e_Å": -0.24}, "the free molecule": {"bonded_neighbours_Å": {"Hf112": "12 C at 2.24 to 2.53"}, "bader_charges_e": {"Hf112": 2.17}, "homo_lumo_gap_eV": {"r²SCAN+rVV10": 4.42, "HSE06-D3(BJ)": 5.3}}, "the bound molecule": {"bonded_neighbours_Å": {"O106": "H107 0.97, Al75 1.78, Hf112 2.30", "H107": "O106 0.97", "Hf112": "O106 2.30, 12 C at 2.34 to 2.55"}, "bader_charges_e": {"O106": -1.41, "H107": 0.6, "Hf112": 2.23, "sum over the atoms from the gas": -0.03}, "gap_eV": {"r²SCAN+rVV10": 2.61, "HSE06-D3(BJ)": 3.28}, "dipole_e_Å": -0.44}}, "vibrations": {"method": "r²SCAN+rVV10, harmonic, with imaginary wavenumbers written as negative", "moving_atoms": "C12H18HfO3", "zero_point_energy_less_the_reactants_eV": 0.13, "wavenumbers_per_cm": [3720, 3255, 3250, 3248, 3241, 3229, 3225, 3214, 3214, 3210, 3191, 3063, 3046, 3038, 3021, 2961, 2947, 2562, 1478, 1475, 1473, 1467, 1464, 1462, 1457, 1452, 1403, 1399, 1396, 1394, 1387, 1288, 1286, 1154, 1151, 1149, 1126, 1092, 1088, 1086, 1083, 1041, 1040, 1036, 1032, 1008, 955, 935, 923, 917, 915, 865, 863, 862, 860, 838, 830, 816, 811, 806, 795, 751, 736, 673, 670, 658, 640, 632, 630, 626, 623, 592, 550, 494, 434, 427, 406, 383, 373, 349, 344, 301, 286, 283, 276, 270, 264, 252, 244, 232, 221, 200, 168, 143, 111, 97, 63, 52, 49, 40, 31, 28]}, "positions_Å": "Al75 9.26 2.52 15.78; O106 10.27 2.90 17.20; H107 10.40 3.86 17.15; Hf112 11.80 2.47 18.85; C113 10.08 2.03 20.65; C114 11.35 1.72 21.19; C115 12.07 2.93 21.31; C116 11.27 3.98 20.82; C117 10.03 3.42 20.40; H118 9.29 1.32 20.43; H119 11.69 0.74 21.47; H120 13.07 3.04 21.71; H121 11.55 5.01 20.75; H122 9.22 3.96 19.94; C123 14.32 2.68 19.02; C124 14.01 1.35 19.43; C125 13.50 0.65 18.33; C126 13.50 1.54 17.22; C127 14.02 2.78 17.64; H128 14.71 3.47 19.64; H129 14.14 0.96 20.43; H130 13.18 -0.38 18.30; H131 13.11 1.29 16.24; H132 14.14 3.66 17.03; C133 11.98 4.73 18.13; H134 11.08 5.33 18.32; H135 12.21 4.83 17.06; H136 12.80 5.24 18.67; C137 10.65 0.51 18.26; H138 10.85 -0.32 18.95; H139 10.94 0.19 17.25; H140 9.58 0.71 18.27"}, "reactions": [{"sort": "exchange of its Me with the face's O–H", "equation": "O–H* + HfCp₂Me₂ → O–Hf(C₅H₅)₂Me* + CH₄", "reacting_bonds": {"where_the_path's_search_began": "at an OH bonded to one Al, with that group's own hydrogen", "bonds_to_form": ["H107–C137", "Hf112–O106"], "bonds_to_break": ["O106–H107", "Hf112–C137"]}, "outcome": "One saddle was found on the path.", "values": [{"quantity": "barrier, from the bound molecule to the highest saddle", "eV": {"r²SCAN+rVV10": 0.28, "HSE06-D3(BJ)": 0.33, "optB88-vdW": 0.24, "rev-vdW-DF2": 0.22, "ωB97M-V": 0.43}, "agreement": "The slab's 5 methods with dispersion span 0.21 eV, or 75% of r²SCAN+rVV10's value."}, {"quantity": "energy of the highest saddle, from the reactants apart", "eV": {"r²SCAN+rVV10": -0.74, "HSE06-D3(BJ)": -0.78, "optB88-vdW": -0.86, "rev-vdW-DF2": -0.6, "ωB97M-V": -0.67}, "agreement": "The slab's 5 methods with dispersion agree on the sign, and span 0.26 eV, or 35% of r²SCAN+rVV10's value."}, {"quantity": "reaction energy with all the products on the surface, from the reactants apart", "eV": {"r²SCAN+rVV10": -2.78, "HSE06-D3(BJ)": -2.82, "optB88-vdW": -2.95, "rev-vdW-DF2": -2.6, "ωB97M-V": -2.79}, "agreement": "The slab's 5 methods with dispersion agree on the sign, and span 0.35 eV, or 13% of r²SCAN+rVV10's value."}, {"quantity": "reaction energy with the by-product in the gas, from the reactants apart", "eV": {"r²SCAN+rVV10": -2.55, "HSE06-D3(BJ)": -2.62, "optB88-vdW": -2.69, "rev-vdW-DF2": -2.44, "ωB97M-V": -2.55}, "agreement": "The slab's 5 methods with dispersion agree on the sign, and span 0.25 eV, or 10% of r²SCAN+rVV10's value."}, {"quantity": "desorption energy of the by-product, which includes the surface's relaxation afterwards, with no barrier searched for", "eV": {"r²SCAN+rVV10": 0.22, "HSE06-D3(BJ)": 0.2, "optB88-vdW": 0.25, "rev-vdW-DF2": 0.16, "ωB97M-V": 0.24}, "agreement": "The slab's 5 methods with dispersion agree on the sign, and span 0.09 eV, or 41% of r²SCAN+rVV10's value."}], "states": [{"state": "the path's start", "is": "a minimum", "energy_eV": -0.99, "lengths_Å": {"H107–C137": 2.05, "Hf112–O106": 2.32, "O106–H107": 0.97, "Hf112–C137": 2.38}, "bonded_neighbours_Å": {"O106": "H107 0.97, Al75 1.77, Hf112 2.32", "H107": "O106 0.97", "Hf112": "O106 2.32, 12 C at 2.34 to 2.55", "C137": "H139 1.10, H138 1.10, H140 1.10, Hf112 2.38"}, "bader_charges_e": {"O106": -1.42, "H107": 0.6, "Hf112": 2.22, "C137": -0.41, "sum over the atoms from the gas": -0.02}, "gap_eV": {"r²SCAN+rVV10": 2.7, "HSE06-D3(BJ)": 3.37}, "dipole_e_Å": -0.4}, {"state": "the saddle", "is": "a saddle", "energy_eV": -0.74, "lengths_Å": {"H107–C137": 1.49, "Hf112–O106": 2.15, "O106–H107": 1.14, "Hf112–C137": 2.63}, "angles_deg": {"O106–H107–C137": 167, "Hf112–C137–H107": 54, "H107–O106–Hf112": 73, "C137–Hf112–O106": 65}, "imaginary_wavenumber_per_cm": 867, "bonded_neighbours_Å": {"O106": "H107 1.14, Al75 1.73, Hf112 2.15", "H107": "O106 1.14, Hf112 2.13", "Hf112": "H107 2.13, O106 2.15, 12 C at 2.30 to 2.63", "C137": "H138 1.09, H139 1.09, H140 1.10, Hf112 2.63"}, "bader_charges_e": {"O106": -1.47, "H107": 0.5, "Hf112": 2.26, "C137": -0.42}, "gap_eV": {"r²SCAN+rVV10": 2.96, "HSE06-D3(BJ)": 3.65}, "dipole_e_Å": -0.19}, {"state": "the path's end", "is": "a minimum", "energy_eV": -2.78, "lengths_Å": {"H107–C137": 1.09, "Hf112–O106": 1.92, "O106–H107": 2.92, "Hf112–C137": 4.21}, "bonded_neighbours_Å": {"O106": "Al75 1.71, Hf112 1.92", "H107": "C137 1.09", "Hf112": "O106 1.92, 11 C at 2.27 to 2.56", "C137": "H138 1.09, H107 1.09, H139 1.09, H140 1.09"}, "bader_charges_e": {"O106": -1.46, "H107": 0.03, "Hf112": 2.3, "C137": 0.0}, "gap_eV": {"r²SCAN+rVV10": 3.45, "HSE06-D3(BJ)": 4.12}, "dipole_e_Å": -0.19}, {"state": "the surface after the step", "is": "a minimum", "lengths_Å": {"Hf112–O106": 1.91}, "bonded_neighbours_Å": {"O106": "Al75 1.71, Hf112 1.91", "Hf112": "O106 1.91, 11 C at 2.27 to 2.57"}, "bader_charges_e": {"O106": -1.46, "Hf112": 2.3}, "gap_eV": {"r²SCAN+rVV10": 3.36, "HSE06-D3(BJ)": 4.03}, "band_edges_from_the_vacuum_eV": {"r²SCAN+rVV10": {"highest_filled": -5.46, "lowest_empty": -2.1}, "HSE06-D3(BJ)": {"highest_filled": -5.9, "lowest_empty": -1.87}}, "dipole_e_Å": -0.23}, {"state": "the leaving gas", "is": "a molecule of CH₄", "lengths_Å": {"H107–C137": 1.09}, "bonded_neighbours_Å": {"H107": "C137 1.09", "C137": "H107 1.09, H139 1.09, H140 1.09, H138 1.09"}, "bader_charges_e": {"H107": -0.01, "C137": 0.02}, "homo_lumo_gap_eV": {"r²SCAN+rVV10": 9.73, "HSE06-D3(BJ)": 10.18}}], "vibrations_at_its_top": {"method": "r²SCAN+rVV10, harmonic, with imaginary wavenumbers written as negative", "moving_atoms": "C12H17HfO", "zero_point_energy_less_the_reactants_eV": -0.0, "wavenumbers_per_cm": [3262, 3253, 3249, 3244, 3238, 3231, 3219, 3217, 3212, 3199, 3088, 3073, 3065, 3061, 2989, 2966, 1808, 1476, 1473, 1468, 1461, 1458, 1456, 1452, 1451, 1401, 1398, 1395, 1390, 1286, 1281, 1161, 1154, 1150, 1139, 1100, 1090, 1086, 1081, 1077, 1038, 1034, 1033, 1028, 948, 931, 922, 913, 868, 862, 861, 857, 849, 845, 827, 822, 817, 812, 802, 761, 676, 647, 633, 630, 628, 619, 574, 486, 447, 354, 328, 302, 294, 282, 273, 264, 257, 251, 231, 226, 215, 199, 190, 160, 123, 81, 70, 54, 46, 36, 30, 27, -853]}, "positions_Å": {"the saddle": "Al75 9.21 2.52 15.88; O106 10.29 2.71 17.22; H107 10.82 3.70 17.42; Hf112 11.62 2.37 18.88; C113 13.83 2.82 17.71; C114 14.10 2.75 19.10; C115 13.88 1.42 19.52; C116 13.45 0.67 18.41; C117 13.40 1.54 17.29; H118 13.89 3.69 17.08; H119 14.44 3.57 19.72; H120 14.04 1.03 20.51; H121 13.20 -0.38 18.38; H122 13.05 1.28 16.30; C123 10.37 1.70 20.98; C124 11.58 2.29 21.40; C125 11.56 3.65 21.03; C126 10.31 3.91 20.40; C127 9.59 2.70 20.36; H128 10.10 0.66 21.10; H129 12.38 1.79 21.93; H130 12.33 4.38 21.22; H131 9.99 4.85 20.00; H132 8.63 2.55 19.90; C133 10.63 0.33 18.47; H134 9.55 0.50 18.56; H135 10.91 -0.51 19.12; H136 10.88 0.06 17.44; C137 11.66 4.82 17.92; H138 12.22 5.02 17.00; H139 12.31 5.08 18.76; H140 10.81 5.52 17.94", "the surface after the step": "Al75 9.21 2.51 15.86; O106 10.30 2.50 17.17; Hf112 11.23 2.23 18.82; C113 13.42 2.91 17.80; C114 13.68 2.84 19.19; C115 13.57 1.49 19.60; C116 13.26 0.72 18.45; C117 13.18 1.59 17.35; H118 13.42 3.79 17.18; H119 13.91 3.68 19.83; H120 13.69 1.12 20.60; H121 13.12 -0.35 18.41; H122 12.90 1.31 16.34; C123 10.00 2.47 21.04; C124 11.15 3.28 21.13; C125 11.02 4.33 20.18; C126 9.77 4.18 19.53; C127 9.15 3.03 20.05; H128 9.80 1.58 21.61; H129 11.99 3.11 21.78; H130 11.74 5.12 20.00; H131 9.40 4.81 18.73; H132 8.20 2.62 19.72; C133 10.43 0.14 19.14; H134 9.34 0.17 19.22; H135 10.81 -0.41 20.01; H136 10.71 -0.45 18.25"}}, {"sort": "exchange of its C₅H₅ with the face's O–H", "equation": "O–H* + HfCp₂Me₂ → O–Hf(C₅H₅)Me₂* + CpH", "reacting_bonds": {"where_the_path's_search_began": "at an OH bonded to one Al, with that group's own hydrogen", "bonds_to_form": ["H107–C113", "Hf112–O106"], "bonds_to_break": ["O106–H107"], "bonds_free_to_break_or_stay": ["Hf112–C113", "Hf112–C114", "Hf112–C115", "Hf112–C116", "Hf112–C117"]}, "outcome": "Two saddles were found on the path. The product has a lower form, which a learned potential found and DFT relaxed, and the way to it wasn't calculated.", "doubts": ["Some of these results are doubtful; see the notes after them."], "values": [{"quantity": "barrier, from the bound molecule to the highest saddle", "eV": {"r²SCAN+rVV10": 0.83, "HSE06-D3(BJ)": 0.84, "optB88-vdW": 0.7, "rev-vdW-DF2": 0.76, "ωB97M-V": 1.02}, "agreement": "The slab's 5 methods with dispersion span 0.32 eV, or 39% of r²SCAN+rVV10's value."}, {"quantity": "energy of the highest saddle, from the reactants apart", "eV": {"r²SCAN+rVV10": -0.19, "HSE06-D3(BJ)": -0.27, "optB88-vdW": -0.41, "rev-vdW-DF2": -0.06, "ωB97M-V": -0.08}, "agreement": "The slab's 5 methods with dispersion agree on the sign, and span 0.35 eV, or 184% of r²SCAN+rVV10's value."}, {"quantity": "reaction energy with all the products on the surface, from the reactants apart", "eV": {"r²SCAN+rVV10": -1.19, "HSE06-D3(BJ)": -1.42, "optB88-vdW": -1.55, "rev-vdW-DF2": -1.14, "ωB97M-V": -1.22}, "agreement": "The slab's 5 methods with dispersion agree on the sign, and span 0.41 eV, or 34% of r²SCAN+rVV10's value."}, {"quantity": "reaction energy with the by-product in the gas, from the reactants apart", "eV": {"r²SCAN+rVV10": -0.46, "HSE06-D3(BJ)": -0.6, "optB88-vdW": -0.71, "rev-vdW-DF2": -0.48, "ωB97M-V": -0.46}, "agreement": "The slab's 5 methods with dispersion agree on the sign, and span 0.25 eV, or 54% of r²SCAN+rVV10's value."}, {"quantity": "the same, with the product in its settled form", "eV": {"r²SCAN+rVV10": -0.63, "HSE06-D3(BJ)": -0.81, "optB88-vdW": -0.89, "rev-vdW-DF2": -0.64, "ωB97M-V": -0.65}, "agreement": "The slab's 5 methods with dispersion agree on the sign, and span 0.26 eV, or 41% of r²SCAN+rVV10's value."}, {"quantity": "desorption energy of the by-product, which includes the surface's relaxation afterwards, with no barrier searched for", "eV": {"r²SCAN+rVV10": 0.73, "HSE06-D3(BJ)": 0.82, "optB88-vdW": 0.85, "rev-vdW-DF2": 0.66, "ωB97M-V": 0.76}, "agreement": "The slab's 5 methods with dispersion agree on the sign, and span 0.19 eV, or 26% of r²SCAN+rVV10's value."}], "states": [{"state": "saddle 2", "is": "a saddle", "energy_eV": -0.19, "lengths_Å": {"H107–C113": 1.36, "Hf112–O106": 2.02, "O106–H107": 1.28, "Hf112–C113": 3.79, "Hf112–C114": 3.3, "Hf112–C115": 2.88, "Hf112–C116": 3.34, "Hf112–C117": 3.88}, "angles_deg": {"O106–H107–C113": 169, "Hf112–C113–H107": 35, "H107–O106–Hf112": 114, "C113–Hf112–O106": 41, "C114–Hf112–O106": 60, "C115–Hf112–O106": 78, "C116–Hf112–O106": 70, "C117–Hf112–O106": 50}, "imaginary_wavenumber_per_cm": 999, "bonded_neighbours_Å": {"O106": "Al75 1.75, Hf112 2.02", "H107": "C113 1.36", "Hf112": "O106 2.02, C133 2.22, C137 2.24, C124 2.46, C125 2.50, C123 2.51, C127 2.57, C126 2.57", "C113": "H118 1.08, H107 1.36, C114 1.44, C117 1.45", "C114": "H119 1.08, C115 1.39, C113 1.44", "C115": "H120 1.08, C114 1.39, C116 1.44", "C116": "H121 1.08, C117 1.37, C115 1.44", "C117": "H122 1.08, C116 1.37, C113 1.45"}, "bader_charges_e": {"O106": -1.44, "H107": 0.43, "Hf112": 2.33, "C113": -0.21, "C114": -0.08, "C115": -0.17, "C116": -0.06, "C117": -0.04}, "gap_eV": {"r²SCAN+rVV10": 2.73, "HSE06-D3(BJ)": 3.36}, "dipole_e_Å": -0.51}, {"state": "the path's end", "is": "a minimum", "energy_eV": -1.19, "lengths_Å": {"H107–C113": 1.1, "Hf112–O106": 1.9, "O106–H107": 3.7, "Hf112–C113": 4.79, "Hf112–C114": 5.34, "Hf112–C115": 4.78, "Hf112–C116": 5.8, "Hf112–C117": 5.84}, "bonded_neighbours_Å": {"O106": "Al75 1.72, Hf112 1.90", "H107": "C113 1.10", "Hf112": "O106 1.90, C133 2.22, C137 2.23, C124 2.47, C123 2.49, C125 2.55, C127 2.56, C126 2.61", "C113": "H107 1.10, H118 1.10, C114 1.49, C117 1.50", "C114": "H119 1.08, C115 1.35, C113 1.49", "C115": "H120 1.08, C114 1.35, C116 1.46", "C116": "H121 1.08, C117 1.35, C115 1.46", "C117": "H122 1.08, C116 1.35, C113 1.50"}, "bader_charges_e": {"O106": -1.46, "H107": 0.05, "Hf112": 2.34, "C113": -0.01, "C114": -0.08, "C115": -0.07, "C116": -0.05, "C117": -0.08}, "gap_eV": {"r²SCAN+rVV10": 3.72, "HSE06-D3(BJ)": 4.41}, "dipole_e_Å": -0.35}, {"state": "the surface after the step", "is": "a minimum", "lengths_Å": {"Hf112–O106": 1.9}, "bonded_neighbours_Å": {"O106": "Al75 1.72, Hf112 1.90", "Hf112": "O106 1.90, C133 2.22, C137 2.23, C124 2.47, C123 2.48, C125 2.55, C127 2.56, C126 2.60"}, "bader_charges_e": {"O106": -1.46, "Hf112": 2.34}, "gap_eV": {"r²SCAN+rVV10": 3.57, "HSE06-D3(BJ)": 4.36}, "band_edges_from_the_vacuum_eV": {"r²SCAN+rVV10": {"highest_filled": -6.01, "lowest_empty": -2.44}, "HSE06-D3(BJ)": {"highest_filled": -6.59, "lowest_empty": -2.23}}, "dipole_e_Å": -0.43}, {"state": "the settled product", "bonded_neighbours_Å": {"O106": "Al75 1.73, Hf112 1.89", "Hf112": "O106 1.89, C137 2.22, C133 2.24, C124 2.50, C123 2.50, C127 2.54, C125 2.55, C126 2.58"}, "bader_charges_e": {"O106": -1.45, "Hf112": 2.34}, "gap_eV": {"r²SCAN+rVV10": 3.62, "HSE06-D3(BJ)": 4.41}, "dipole_e_Å": -0.38}], "notes_on_the_results": {"doubts": ["Another proposed path, which might be lower, came to nothing in DFT. It reacted in another way first."]}}, {"sort": "scission of its Hf–Me bond", "equation": "HfCp₂Me₂ → Hf(C₅H₅)₂Me* + Me*", "reacting_bonds": {"where_the_path's_search_began": "with the molecule's Hf brought to an OH bonded to one Al, and its C to an Al atom bonded to four O, across the bond between those", "bonds_to_form": ["Hf112–O103", "C137–Al84"], "bonds_to_break": ["Hf112–C137"], "bonds_free_to_break_or_stay": ["O103–Al84"]}, "outcome": "One saddle was found on the path. At the path's start a proton had already moved. Driven back in DFT, that met no clear barrier. The product has a lower form, which a learned potential found and DFT relaxed, and the way to it wasn't calculated. The reaction energy is that form's.", "doubts": ["Some of these results are doubtful; see the notes after them."], "values": [{"quantity": "barrier, from the bound molecule to the highest saddle", "eV": {"r²SCAN+rVV10": 1.17, "HSE06-D3(BJ)": 1.19, "optB88-vdW": 1.28, "rev-vdW-DF2": 1.21, "ωB97M-V": 1.21}, "agreement": "The slab's 5 methods with dispersion span 0.11 eV, or 9% of r²SCAN+rVV10's value."}, {"quantity": "energy of the highest saddle, from the reactants apart", "eV": {"r²SCAN+rVV10": 0.15, "HSE06-D3(BJ)": 0.08, "optB88-vdW": 0.17, "rev-vdW-DF2": 0.39, "ωB97M-V": 0.11}, "agreement": "The slab's 5 methods with dispersion agree on the sign, and span 0.31 eV, or 207% of r²SCAN+rVV10's value."}, {"quantity": "reaction energy with all the products on the surface, from the reactants apart", "eV": {"r²SCAN+rVV10": -1.53, "HSE06-D3(BJ)": -1.62, "optB88-vdW": -1.6, "rev-vdW-DF2": -1.29, "ωB97M-V": -1.6}, "agreement": "The slab's 5 methods with dispersion agree on the sign, and span 0.33 eV, or 22% of r²SCAN+rVV10's value."}], "states": [{"state": "the saddle", "is": "a saddle", "energy_eV": 0.15, "lengths_Å": {"Hf112–O103": 2.32, "C137–Al84": 2.2, "Hf112–C137": 2.54, "O103–Al84": 1.89}, "angles_deg": {"C137–Hf112–O103": 60, "Al84–O103–Hf112": 122, "Hf112–C137–Al84": 102, "O103–Al84–C137": 73}, "imaginary_wavenumber_per_cm": 532, "bonded_neighbours_Å": {"Al84": "O77 1.82, O87 1.82, O100 1.87, O103 1.89, C137 2.20", "O103": "H104 0.96, Al84 1.89, Hf112 2.32", "Hf112": "12 C at 2.32 to 2.56, O103 2.32", "C137": "H139 1.08, H140 1.08, H138 1.08, Al84 2.20, Hf112 2.54"}, "bader_charges_e": {"Al84": 2.56, "O103": -1.38, "Hf112": 2.2, "C137": -0.67, "sum over the atoms from the gas": 0.01}, "gap_eV": {"r²SCAN+rVV10": 3.33, "HSE06-D3(BJ)": 4.03}, "dipole_e_Å": 0.02, "other_bonds_since_the_reactants": "O69–H108 formed, and O79–H108 parted"}, {"state": "the settled product", "bonded_neighbours_Å": {"Al84": "O103 1.74, O87 1.83, O100 1.86, C137 1.96", "O103": "Al84 1.74, Hf112 1.98", "Hf112": "O103 1.98, 11 C at 2.27 to 2.56", "C137": "H139 1.09, H140 1.10, H138 1.10, Al84 1.96"}, "bader_charges_e": {"Al84": 2.52, "O103": -1.49, "Hf112": 2.28, "C137": -0.74}, "gap_eV": {"r²SCAN+rVV10": 3.45, "HSE06-D3(BJ)": 4.11}, "dipole_e_Å": -0.23}], "notes_on_the_results": {"doubts": ["By the path's start, O69–H108 formed, and O79–H108 parted too. The energies include that."]}}], "rates": {"about": "Rates are by transition-state theory, from each named method's energies on r²SCAN+rVV10's structures, with a value for each temperature. The spread is the range of the methods' logarithms. rev-vdW-DF2 and optB88-vdW are close kin, so their agreement shows little. Gases are ideal, with their translation, rigid rotation, symmetry number and spin. Calculated vibrations are r²SCAN+rVV10's harmonic ones, of the whole molecule and of the surface's light atoms that it engages. A small imaginary one counts as real, and any under 50 cm⁻¹ is raised to that. Estimated vibrations come from a rule of ours, which turns a gas's rigid motions into soft vibrations and is fitted to calculated ones, so their prefactors are only typical ones. On 919 calculated states, most of them outside that fit, it misses the free energy's thermal part by 12% on average (about 13-fold in a rate at 280 °C), and by far more with bulky ligands, so it's shifted to match a like calculated state where there is one. Every site is taken to cover 0.2 nm², to match the calculated one, to ignore its neighbours and to trap each molecule that strikes it while it's empty. Desorption follows from that by detailed balance. “At once” marks a constant over kT/h, about 10¹³ s⁻¹, where this theory fails and no spread is given. A reaction's rate is how fast an unreacted site is converted for good, if that were its only reaction. A product can fall back until its by-product leaves, or until a further step uses it up, which is assumed to take a second. Only the time that a site spends unreacted is counted, so a rate can exceed that step's. The rate includes the wait for a molecule, so it can't exceed the collisions, and methods that all reach that limit may still differ on the barrier. Tunnelling, other conformers and a weakly bound molecule's free gliding are left out, so the spread isn't the whole error. These are single steps on an ideal face, and not rates of growth.", "celsius": [150, 250, 350, 450], "gas_pressure_Pa": 10, "log10_collisions_with_a_site_per_second": [4.1, 4.1, 4.1, 4.0], "the_whole_molecule": {"vibrations": "calculated", "entropy_of_adsorption_J_per_mol_K_at_250_C_and_1_bar": -227, "desorption": {"log10_prefactor_per_second_at_250_C": 19.8, "arrhenius_activation_energy_eV_at_250_C": {"r²SCAN+rVV10": 0.87, "optB88-vdW": 0.96, "HSE06-D3(BJ)": 0.96, "ωB97M-V": 0.95}, "log10_rate_constant_per_second": {"r²SCAN+rVV10": [9.3, 11.3, 12.7, "at once"], "rev-vdW-DF2": [11.8, "at once", "at once", "at once"], "optB88-vdW": [8.3, 10.5, 12.0, 13.0], "HSE06-D3(BJ)": [8.3, 10.5, 12.0, 13.0], "ωB97M-V": [8.4, 10.6, 12.1, 13.1], "spread": [3.5, null, null, null]}}, "log10_share_of_sites_taken_if_it_did_not_react": {"r²SCAN+rVV10": [-5.2, -7.2, -8.6, -9.6], "rev-vdW-DF2": [-7.6, -9.2, -10.3, -11.0], "optB88-vdW": [-4.2, -6.4, -7.9, -9.0], "HSE06-D3(BJ)": [-4.2, -6.4, -7.9, -9.0], "ωB97M-V": [-4.3, -6.5, -8.0, -9.1], "spread": [3.4, 2.8, 2.4, 2.0]}}, "reactions": [{"equation": "O–H* + HfCp₂Me₂ → O–Hf(C₅H₅)₂Me* + CH₄", "vibrations": "calculated", "over_its_transition_state_from_the_bound_molecule": {"log10_prefactor_per_second_at_250_C": 13.0, "arrhenius_activation_energy_eV_at_250_C": {"r²SCAN+rVV10": 0.17, "rev-vdW-DF2": 0.11, "optB88-vdW": 0.13, "HSE06-D3(BJ)": 0.22, "ωB97M-V": 0.32}, "log10_rate_constant_per_second": {"r²SCAN+rVV10": [11.0, 11.4, 11.7, 11.8], "rev-vdW-DF2": [11.8, 12.0, 12.2, 12.3], "optB88-vdW": [11.5, 11.8, 12.0, 12.1], "HSE06-D3(BJ)": [10.5, 10.9, 11.3, 11.5], "ωB97M-V": [9.3, 10.0, 10.5, 10.8], "spread": [2.5, 2.0, 1.7, 1.5]}}, "log10_reverse_rate_constant_per_second": {"r²SCAN+rVV10": [-12.4, -8.1, -5.1, -2.9], "rev-vdW-DF2": [-12.0, -7.7, -4.8, -2.7], "optB88-vdW": [-13.0, -8.5, -5.5, -3.3], "HSE06-D3(BJ)": [-12.5, -8.1, -5.1, -3.0], "ωB97M-V": [-13.4, -8.9, -5.8, -3.5], "spread": [1.4, 1.2, 1.0, 0.8]}, "desorption_of_its_by_product": {"log10_prefactor_per_second_at_250_C": 13.9, "arrhenius_activation_energy_eV_at_250_C": {"r²SCAN+rVV10": 0.1, "optB88-vdW": 0.14, "ωB97M-V": 0.13}, "log10_rate_constant_per_second": {"r²SCAN+rVV10": [12.6, 12.9, 13.0, 13.1], "rev-vdW-DF2": ["at once", "at once", "at once", "at once"], "optB88-vdW": [12.2, 12.6, 12.8, 12.9], "HSE06-D3(BJ)": [12.9, "at once", "at once", "at once"], "ωB97M-V": [12.4, 12.7, 12.9, 13.0]}}, "log10_chance_that_a_colliding_molecule_reacts_before_it_leaves": {"r²SCAN+rVV10": [0.0, -0.3, -1.1, -1.8], "rev-vdW-DF2": [-0.3, -1.3, -2.2, -2.8], "optB88-vdW": [0.0, 0.0, -0.3, -1.0], "HSE06-D3(BJ)": [0.0, -0.1, -0.8, -1.5], "ωB97M-V": [-0.1, -0.7, -1.6, -2.3], "spread": [0.3, 1.3, 1.9, 1.8]}, "log10_rate_per_site_per_second_if_it_were_the_only_reaction": {"r²SCAN+rVV10": [4.1, 3.8, 3.0, 2.2], "rev-vdW-DF2": [3.8, 2.8, 1.9, 1.3], "optB88-vdW": [4.1, 4.1, 3.7, 3.1], "HSE06-D3(BJ)": [4.1, 4.0, 3.3, 2.5], "ωB97M-V": [4.1, 3.4, 2.5, 1.8], "spread": [0.3, 1.3, 1.8, 1.8]}}, {"equation": "O–H* + HfCp₂Me₂ → O–Hf(C₅H₅)Me₂* + CpH", "vibrations": "calculated and estimated", "over_its_transition_state_from_the_bound_molecule": {"log10_prefactor_per_second_at_250_C": 13.0, "log10_rate_constant_per_second": {"r²SCAN+rVV10": [4.5, 6.1, 7.2, 8.0], "rev-vdW-DF2": [5.4, 6.8, 7.8, 8.5], "optB88-vdW": [6.1, 7.4, 8.3, 9.0], "HSE06-D3(BJ)": [4.3, 6.0, 7.1, 7.9], "ωB97M-V": [2.2, 4.3, 5.7, 6.7], "spread": [3.9, 3.1, 2.6, 2.3]}}, "log10_rate_per_site_per_second_if_it_were_the_only_reaction": {"r²SCAN+rVV10": [-0.7, -1.1, -1.4, -1.6], "rev-vdW-DF2": [-2.3, -2.4, -2.5, -2.5], "optB88-vdW": [1.9, 1.0, 0.4, 0.0], "HSE06-D3(BJ)": [0.1, -0.4, -0.8, -1.1], "ωB97M-V": [-2.0, -2.2, -2.3, -2.3], "spread": [4.2, 3.4, 2.9, 2.5]}}, {"equation": "HfCp₂Me₂ → Hf(C₅H₅)₂Me* + Me*", "note": "By r²SCAN+rVV10 at 450 °C its product mostly falls back, so its rate rests on the assumed further step, and would be higher if that is quicker.", "vibrations": "calculated and estimated", "over_its_transition_state_from_the_bound_molecule": {"log10_prefactor_per_second_at_250_C": 13.0, "log10_rate_constant_per_second": {"r²SCAN+rVV10": [-0.2, 2.3, 4.1, 5.3], "rev-vdW-DF2": [-0.7, 1.9, 3.7, 5.0], "optB88-vdW": [-1.5, 1.3, 3.2, 4.6], "HSE06-D3(BJ)": [-0.4, 2.2, 3.9, 5.2], "ωB97M-V": [-0.7, 1.9, 3.7, 5.0], "spread": [1.3, 1.0, 0.9, 0.7]}}, "log10_rate_per_site_per_second_if_it_were_the_only_reaction": {"r²SCAN+rVV10": [-5.4, -4.9, -4.6, -5.5], "rev-vdW-DF2": [-8.3, -7.3, -6.6, -7.1], "optB88-vdW": [-5.7, -5.1, -4.8, -5.1], "HSE06-D3(BJ)": [-4.6, -4.2, -4.1, -4.9], "ωB97M-V": [-5.0, -4.6, -4.3, -5.0], "spread": [3.7, 3.1, 2.5, 2.2]}}]}, "notes_on_the_results": {"doubts": ["One of the face's protons moved to, or well towards, another atom under the bound molecule. The binding includes that, and no barrier to it was searched for."]}, "run_times": ["placing of the adsorbate's starts, by geometry alone: 7 s on 4 vCPUs (AMD EPYC).", "relaxations with a learned potential, and not DFT, 2 runs (140 atoms): 3 to 56 s each on one shared H100.", "anneals by molecular dynamics, and relaxations with a learned potential, and not DFT, 4 runs (129 to 140 atoms): 39 to 68 s each on one shared H100.", "search for poses with the learned potential PET-MAD-S 1.6.0 and D3 (140 atoms): 2,248 s on 16 vCPUs (AMD EPYC).", "r²SCAN+rVV10 relaxation, with the learned potential PET-MAD choosing the steps, 18 runs (111 to 140 atoms): 32 to 177 s each on 16 vCPUs (AMD EPYC, Intel Xeon).", "r²SCAN+rVV10 single point, with a search for lower electronic states, 24 runs (111 to 140 atoms): 36 to 495 s each on 16 vCPUs (AMD EPYC, Intel Xeon).", "r²SCAN+rVV10 relaxation of a molecule in the DFT code, with the learned potential PET-MAD choosing the steps (29 atoms): 43 s on 16 vCPUs (AMD EPYC).", "r²SCAN+rVV10 single point of a molecule in the DFT code, with a search for lower electronic states (29 atoms): 41 s on 16 vCPUs (AMD EPYC).", "search for the step's paths with the learned potential PET-MAD and D3(BJ), 3 runs (140 atoms): 4,147 to 7,698 s each on 16 vCPUs (AMD EPYC, Intel Xeon).", "first guesses at the step's saddles with the learned potential PET-MAD and D3(BJ), 3 runs (140 atoms): 499 to 604 s each on 16 vCPUs (AMD EPYC).", "searches for saddles and their ends with a learned potential, and not DFT, 9 runs (140 atoms): 29 to 406 s each on one shared H100.", "turning groups about their bonds, with no energies, 3 runs: 2 s each on 4 vCPUs (AMD EPYC).", "checks of the proposed structures with the learned potential PET-MAD and D3(BJ), 3 runs (140 atoms): 339 to 3,583 s each on 8 vCPUs (AMD EPYC).", "r²SCAN+rVV10 search for saddles and their ends in the DFT code, with the learned potential PET-MAD choosing the steps, 3 runs (140 atoms): 624 to 2,262 s each on 32 vCPUs (AMD EPYC).", "r²SCAN+rVV10 relaxation of a molecule in the DFT code, with the learned potential PET-MAD choosing the steps, 2 runs (5 to 11 atoms): 23 to 26 s each on 8 vCPUs (AMD EPYC, Intel Xeon).", "r²SCAN+rVV10 single point of a molecule in the DFT code, with a search for lower electronic states, 2 runs (5 to 11 atoms): 35 to 48 s each on 8 vCPUs (AMD EPYC, Intel Xeon).", "rev-vdW-DF2 single point of a molecule in the DFT code, with a search for lower electronic states (29 atoms): 24 s on 16 vCPUs (AMD EPYC).", "optB88-vdW single point of a molecule in the DFT code, with a search for lower electronic states (29 atoms): 30 s on 16 vCPUs (AMD EPYC).", "HSE06-D3(BJ) single point of a molecule in the DFT code, with a search for lower electronic states (29 atoms): 14 s on one H200.", "ωB97M-V single point of a molecule in the DFT code, with a search for lower electronic states (29 atoms): 17 s on one H200.", "rev-vdW-DF2 single point of a molecule in the DFT code, with a search for lower electronic states, 2 runs (5 to 11 atoms): 23 to 28 s each on 8 vCPUs (AMD EPYC, Intel Xeon).", "optB88-vdW single point of a molecule in the DFT code, with a search for lower electronic states, 2 runs (5 to 11 atoms): 28 to 153 s each on 8 vCPUs (Intel Xeon).", "HSE06-D3(BJ) single point of a molecule in the DFT code, with a search for lower electronic states, 2 runs (5 to 11 atoms): 20 to 191 s each on 8 vCPUs (Intel Xeon).", "ωB97M-V single point of a molecule in the DFT code, with a search for lower electronic states, 2 runs (5 to 11 atoms): 80 to 379 s each on 8 vCPUs (Intel Xeon).", "rev-vdW-DF2 single point, with a search for lower electronic states, 4 runs (111 to 140 atoms): 29 to 183 s each on 16 vCPUs (AMD EPYC, Intel Xeon).", "optB88-vdW single point, with a search for lower electronic states, 4 runs (111 to 140 atoms): 49 to 106 s each on 16 vCPUs (AMD EPYC, Intel Xeon).", "HSE06-D3(BJ) single point, with a search for lower electronic states (111 atoms): 15 s on one H200.", "ωB97M-V single point, with a search for lower electronic states (111 atoms): 27 s on one H200.", "rev-vdW-DF2 single points on 4 structures in the DFT code, with a search for lower electronic states (140 atoms): 385 s on 16 vCPUs (Intel Xeon).", "optB88-vdW single points on 4 structures in the DFT code, with a search for lower electronic states (140 atoms): 152 s on 16 vCPUs (AMD EPYC).", "HSE06-D3(BJ) single points on 4 structures in the DFT code, with a search for lower electronic states (140 atoms): 1,409 s on 16 vCPUs (AMD EPYC).", "ωB97M-V single points on 4 structures in the DFT code, with a search for lower electronic states (140 atoms): 2,208 s on 16 vCPUs (AMD EPYC).", "r²SCAN+rVV10 search for saddles and their ends in the DFT code, with the learned potential PET-MAD choosing the steps, 3 runs (140 atoms): 688 to 3,725 s each on 16 vCPUs (AMD EPYC, Intel Xeon).", "HSE06-D3(BJ) single point, with a search for lower electronic states, 3 runs (129 to 140 atoms): 205 to 419 s each on 16 vCPUs (AMD EPYC, Intel Xeon).", "ωB97M-V single point, with a search for lower electronic states, 3 runs (129 to 140 atoms): 621 to 1,309 s each on 16 vCPUs (AMD EPYC, Intel Xeon).", "rev-vdW-DF2 single points on 5 structures in the DFT code, with a search for lower electronic states (140 atoms): 835 s on 16 vCPUs (Intel Xeon).", "optB88-vdW single points on 5 structures in the DFT code, with a search for lower electronic states (140 atoms): 274 s on 16 vCPUs (AMD EPYC).", "HSE06-D3(BJ) single points on 5 structures in the DFT code, with a search for lower electronic states (140 atoms): 840 s on 16 vCPUs (AMD EPYC).", "ωB97M-V single points on 5 structures in the DFT code, with a search for lower electronic states (140 atoms): 3,194 s on 16 vCPUs (AMD EPYC).", "rev-vdW-DF2 single points on 3 structures in the DFT code, with a search for lower electronic states (140 atoms): 255 s on 16 vCPUs (Intel Xeon).", "optB88-vdW single points on 3 structures in the DFT code, with a search for lower electronic states (140 atoms): 266 s on 16 vCPUs (Intel Xeon).", "HSE06-D3(BJ) single points on 3 structures in the DFT code, with a search for lower electronic states (140 atoms): 591 s on 16 vCPUs (AMD EPYC).", "ωB97M-V single points on 3 structures in the DFT code, with a search for lower electronic states (140 atoms): 7,330 s on 16 vCPUs (Intel Xeon).", "r²SCAN+rVV10 force constants by finite differences in the DFT code, 20 runs (29 to 140 atoms): 99 to 2,146 s each on 16 vCPUs (AMD EPYC, Intel Xeon).", "r²SCAN+rVV10 force constants by finite differences in the DFT code (5 atoms): 94 s on 8 vCPUs (Intel Xeon)."]}